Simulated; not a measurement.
{"formula": "YAg5", "space_group": "C2/m", "property": "plasma frequency and Fermi velocity", "method": {"name": "r²SCAN", "program": "The DFT code and BoltzTraP2 26.3.1", "known_error": "In our tests on 28 metals, its plasma frequencies missed the measured ones by 13% in the median and were mostly too high, most of all in the magnets Fe and FeSn, at 1.7 and 2.6 times the measured."}, "notes": ["BoltzTraP2 interpolated the bands from 1307 irreducible k-points. The sums over the Fermi surface are at 300 K, without spin–orbit coupling. The plasma frequency is Drude's, unscreened. All electrons are taken to have one mean free path λ, which isn't calculated. Correlations that make electrons heavier are left out."], "caution": "The crystal's structure or ground state is in some doubt; see the notes after the results.", "structure": {"cell": {"a": 9.451, "b": 4.137, "c": 6.2, "beta": 107.23}, "sites": [["Y", "2a", 0, 0, 0], ["Ag", "2c", 0, 0, 0.5], ["Ag", "4i", 0.3287, 0, 0.6536], ["Ag", "4i", 0.3349, 0, 0.1839]], "relaxed_in": "r²SCAN", "starting_structure": "a calculated one from the Alexandria database"}, "values": {"plasma_frequency_eV": 5.24, "rms_fermi_velocity_1e5_m_per_s": 6.89, "resistivity_times_mean_free_path_1e-16_ohm_m2": 13.1, "lowest_plasma_frequency_eV": 4.73, "highest_plasma_frequency_eV": 5.81, "resistivity_times_mean_free_path_along_best_axis_1e-16_ohm_m2": 11.1, "resistivity_times_mean_free_path_along_worst_axis_1e-16_ohm_m2": 15.8}, "ground_state": {"method": "r²SCAN", "program": "dft", "energy_above_hull_meV_per_atom": 84, "magnetic_order": "none"}, "notes_on_the_results": {"notes": ["The plasma frequency is 5.81 eV normal to the ab plane, 5.12 along b and 4.73 along a, with a root mean square of 5.24. On their own k-mesh, these sums have 0.43 states per eV and atom at the Fermi level.", "The resistivity times λ is 11.1 × 10⁻¹⁶ Ω m² at 4° from the normal to the ab plane, 13.2 along b and 15.8 at 4° from a, with a harmonic mean of 13.1.", "The remaining notes are on the crystal's structure and ground state.", "Another structure of this formula, one from Alexandria in space group F-43m, lies 54 meV per atom below the crystal."]}, "run_times": {"this_property": ["r²SCAN single point with band energies (6 atoms, 432 k-points, bands at 181 k-points): 35 s on 4 vCPUs (Intel Xeon).", "r²SCAN single point with band energies, 5 runs (6 atoms, 432 k-points): from 7 s (bands at 518 k-points) to 15 s (bands at 653 k-points) on 16 vCPUs, summing to 54 s.", "BoltzTraP2, band interpolation and Boltzmann transport, 3 runs (6 atoms, 4 bands): from 7 s (181 irreducible k-points) to 11 s (1,307 irreducible k-points) on 4 vCPUs (AMD EPYC), summing to 25 s.", "Together these used 18 vCPU-minutes."]}}